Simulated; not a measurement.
{"material": "amorphous SiO₂/largely crystalline HfO₂ with an oxide layer of 50% C and 50% Sr", "family": "dipole layers between amorphous silica and largely crystalline hafnia", "design": {"dopant": "C", "codopant": "Sr", "share": 50}, "added_cations_1e14_per_cm2": {"C": 3.63, "Sr": 3.63}, "method": "Learned potentials made this structure. NEP89 quenched the two films, and PET-MAD relaxed them, and then, with every mass set to 25 u, melted the middle of the stack at 5000 K, held it at 3200 K for 4.5 ps, cooled it to 1400 K in 9 ps and then to 100 K, and relaxed it. r²SCAN at 500 eV (PAW, Γ point, dipole correction) then relaxed it for up to 12 steps, towards 0.12 eV/Å. Atoms tagged 0 stayed where the potentials put them, and those tagged 2 moved as one body. The undoped stacks' and crystalline oxides' values were calculated beforehand in the DFT code, with the same PAW files. A threshold shift is the vacuum step of a blank, which is the same stack with a layer of HfO₂, less this stack's. In trials with C alone, no chain of bonds joined the silica to the hafnia in 12 of 16 cells. The shift of such a cell is that of two separate faces with the oxide between them, and not of a bonded gate stack. About half of the carbon was free CO₂.", "check_against_measurements": "This method missed its check: for six elements, differences between mean shifts were 0.32 V off, where 0.25 was allowed and predicting no change gives 0.44. That supports a large change's direction, and not its size. The other quantities are unchecked. No measured shift was compared for C. Measured with Sr alone, in other stacks: the most negative of five caps of unknown dose (Kirsch et al., Applied Physics Letters, 2008), whose shifts were 0.25 to 0.6 V in size (Sivasubramani et al., VLSI Symposium 2007).", "limits": "There is no silicon channel, gate metal or fixed charge, and the layer was put at the interface by hand. The potentials have no explicit long-range electrostatics. PET-MAD's energies favour large dipoles more than r²SCAN's do, so it probably exaggerates differences between layers. The slab's free faces can set its gap. The melt's height is fixed by an assumed volume for each oxide, which the added thickness mostly repeats.", "note": "This is one small glass. Its step scatters from glass to glass by 0.6 to 1.2 V, depending on the layer, so only the mean of many is a prediction. A state's shares are as the DFT code divides it among the atoms, and another division would give other shares.", "zero_of_the_shifts": "The blank only adds HfO₂ to HfO₂, which should shift nothing, yet its vacuum step lies 0.26 ± 0.05 V from that of the stack with no layer, for an unknown cause. So the zero of these shifts is unsure by about that much, and those from the blank were mostly more negative than the measured ones.", "threshold_shift_of_all_cells_V": {"mean": -0.908, "standard_error": 0.102, "cells": 125, "mean_from_the_stack_with_no_layer": -0.639}, "r2SCAN": {"vacuum_step_hafnia_less_silica_eV": 1.891, "slab_gap_eV": 2.588, "highest_filled_state_shares": {"O": 0.94, "Si": 0.0, "Hf": 0.04, "C": 0.0, "Sr": 0.02}, "lowest_empty_state_shares": {"O": 0.66, "Si": 0.22, "Hf": 0.0, "C": 0.01, "Sr": 0.11}, "threshold_shift_V": -2.345, "largest_force_left_eV_per_angstrom": 1.078, "dopants": {"C": {"effective_coordination_number": 2.46, "oxygen_bond_angstrom": 1.227, "share_of_its_oxygens_on_Si": 0.0, "share_of_its_oxygens_on_Hf": 0.3}, "Sr": {"effective_coordination_number": 4.21, "oxygen_bond_angstrom": 2.454, "share_of_its_oxygens_on_Si": 0.41, "share_of_its_oxygens_on_Hf": 0.35}}, "Si_O_Si_bridges": 45, "oxygens_on_one_Si": 6, "O_O_bonds": 0}, "structure_from_the_learned_potentials": {"cell_angstrom": [10.5, 10.5, 30.0], "elements": "O O Si Si Si O O O Si O O Si O O Si O Si O Si Si O O O O O Si O Si O O O O Si O Si Si O O Si O O O O Si O O O O O O Si O O Si O O O O O O Si O Si O Si Si O O O Si Si O O O O O O O Hf O O Hf O Hf O Hf Hf O Hf O Hf Hf O O Hf O O O Hf O O O O O O Hf O O Hf O O Hf O O Hf O Hf O Hf O Hf Hf Hf O Hf O Hf O O O Hf O O O O O O O O O Hf O O Hf C C O O O O O Sr Sr C O O O C O Sr O O O Sr", "tags": "11100011100110011011101000011110000000100010011110101111001111101011100022111121112122111221121122212221122111211111211112212211121212112211111211111111111111111111", "positions_angstrom": [[6.774, 1.086, 10.63], [10.078, 10.426, 11.361], [1.63, 6.699, 10.996], [5.177, 0.056, 6.916], [10.236, 8.836, 7.302], [8.065, 0.122, 8.615], [1.185, 2.041, 12.349], [2.112, 10.055, 10.164], [5.282, 4.033, 12.272], [1.141, 4.42, 7.695], [4.697, 5.555, 5.735], [10.453, 1.492, 11.376], [6.518, 2.944, 12.466], [2.021, 5.082, 5.331], [1.091, 3.98, 6.129], [3.126, 7.375, 10.924], [3.962, 10.049, 12.942], [6.965, 6.523, 6.879], [10.135, 9.017, 10.54], [4.862, 5.199, 9.456], [1.036, 6.207, 9.525], [5.476, 10.496, 8.479], [7.978, 6.685, 9.301], [4.266, 1.364, 6.517], [8.49, 2.088, 6.886], [3.159, 6.142, 5.861], [2.283, 10.496, 5.545], [6.716, 10.442, 9.493], [1.304, 5.63, 12.07], [0.564, 1.796, 9.9], [5.308, 6.764, 9.509], [9.384, 10.019, 6.506], [2.674, 8.983, 6.059], [4.204, 9.258, 6.636], [2.622, 1.268, 6.529], [8.585, 3.684, 6.542], [8.774, 4.814, 7.723], [2.877, 6.382, 7.448], [2.035, 1.08, 9.647], [6.706, 0.15, 6.31], [2.934, 7.616, 5.177], [1.292, 8.655, 6.891], [0.965, 8.222, 11.113], [8.154, 0.487, 7.037], [1.854, 2.555, 5.951], [9.037, 8.09, 11.292], [3.254, 4.888, 9.455], [0.43, 0.371, 17.032], [5.477, 4.397, 10.692], [9.471, 7.399, 7.109], [2.858, 2.184, 12.137], [7.084, 4.106, 5.952], [6.789, 6.984, 11.65], [7.449, 1.736, 11.952], [3.547, 1.094, 13.13], [6.759, 8.95, 10.036], [10.009, 3.853, 5.696], [5.543, 4.683, 8.099], [2.585, 9.125, 12.883], [7.875, 8.064, 13.815], [8.192, 7.239, 12.464], [10.226, 3.567, 19.122], [2.789, 8.981, 11.202], [2.164, 1.002, 8.089], [6.679, 7.364, 10.102], [2.068, 5.464, 8.512], [9.035, 2.315, 11.613], [3.088, 1.92, 10.539], [3.71, 3.507, 12.454], [8.352, 6.4, 7.741], [6.032, 5.204, 6.625], [10.206, 9.215, 8.882], [9.442, 3.303, 23.178], [1.937, 10.163, 22.56], [10.01, 1.696, 21.272], [5.444, 5.199, 13.304], [3.076, 5.337, 15.886], [2.386, 6.777, 18.942], [3.379, 8.564, 23.008], [10.129, 6.585, 19.195], [7.478, 6.839, 22.361], [6.962, 9.757, 14.307], [10.021, 8.647, 24.823], [5.955, 3.714, 21.793], [1.967, 1.568, 24.484], [3.148, 1.527, 22.822], [6.171, 10.252, 17.882], [5.079, 5.672, 21.903], [6.152, 3.052, 17.798], [4.196, 3.345, 22.974], [8.754, 1.384, 22.974], [0.659, 0.053, 20.897], [0.218, 8.587, 20.672], [6.878, 4.72, 23.719], [5.975, 10.45, 21.88], [5.237, 3.794, 19.868], [9.833, 6.997, 22.937], [7.28, 7.71, 24.749], [6.004, 6.584, 23.798], [6.699, 3.053, 15.982], [9.948, 10.138, 22.683], [1.572, 3.519, 22.685], [2.048, 8.615, 24.638], [4.589, 1.358, 21.088], [7.019, 10.409, 16.047], [0.694, 6.89, 24.398], [1.791, 6.779, 22.699], [2.396, 10.261, 19.403], [6.216, 7.494, 20.754], [2.476, 5.068, 20.946], [1.96, 4.994, 24.707], [3.447, 1.507, 19.435], [2.518, 3.29, 19.174], [7.586, 8.986, 18.246], [8.999, 8.337, 19.406], [2.028, 1.658, 21.076], [8.787, 5.207, 22.939], [10.337, 5.106, 21.27], [0.954, 3.412, 20.653], [3.007, 8.137, 21.107], [1.152, 6.797, 20.616], [3.091, 5.14, 22.999], [0.579, 3.352, 24.379], [10.102, 1.774, 14.895], [8.45, 8.506, 23.344], [9.963, 1.387, 24.666], [3.582, 8.504, 19.112], [7.782, 4.397, 21.211], [6.907, 1.891, 22.14], [7.447, 10.3, 23.342], [3.761, 5.13, 19.349], [9.984, 5.178, 24.719], [7.169, 1.451, 18.488], [5.464, 8.355, 22.561], [10.014, 0.045, 19.04], [7.756, 9.043, 21.098], [4.009, 6.73, 24.06], [4.375, 10.488, 23.246], [4.692, 1.47, 17.932], [4.893, 6.822, 19.373], [8.847, 5.02, 19.578], [7.703, 6.749, 19.683], [5.171, 6.089, 15.891], [0.755, 10.237, 24.272], [10.497, 10.051, 17.863], [4.236, 5.369, 16.361], [9.82, 5.939, 15.8], [7.771, 4.25, 18.118], [5.358, 9.414, 20.083], [4.509, 4.611, 17.438], [10.364, 8.804, 17.717], [9.234, 2.142, 17.54], [7.243, 5.07, 14.992], [10.084, 0.622, 14.725], [7.619, 0.639, 13.088], [4.502, 9.158, 17.527], [1.033, 7.216, 14.91], [0.183, 6.583, 15.372], [5.022, 9.488, 13.98], [9.717, 4.768, 10.989], [9.989, 10.001, 14.459], [4.309, 9.699, 11.375], [8.813, 5.82, 12.811], [3.589, 6.626, 13.925]]}, "structure_after_r2SCAN": {"cell_angstrom": [10.5, 10.5, 30.0], "elements": "O O Si Si Si O O O Si O O Si O O Si O Si O Si Si O O O O O Si O Si O O O O Si O Si Si O O Si O O O O Si O O O O O O Si O O Si O O O O O O Si O Si O Si Si O O O Si Si O O O O O O O Hf O O Hf O Hf O Hf Hf O Hf O Hf Hf O O Hf O O O Hf O O O O O O Hf O O Hf O O Hf O O Hf O Hf O Hf O Hf Hf Hf O Hf O Hf O O O Hf O O O O O O O O O Hf O O Hf C C O O O O O Sr Sr C O O O C O Sr O O O Sr", "tags": "11100011100110011011101000011110000000100010011110101111001111101011100022111121112122111221121122212221122111211111211112212211121212112211111211111111111111111111", "positions_angstrom": [[6.792, 1.115, 10.599], [10.137, 10.503, 11.357], [1.709, 6.886, 10.941], [5.177, 0.056, 6.916], [10.236, 8.836, 7.302], [8.065, 0.122, 8.615], [1.057, 2.339, 12.227], [2.158, 10.107, 10.219], [5.273, 4.089, 12.334], [1.141, 4.42, 7.695], [4.697, 5.555, 5.735], [10.373, 1.576, 11.285], [6.426, 2.918, 12.482], [2.021, 5.082, 5.331], [1.091, 3.98, 6.129], [3.128, 7.651, 10.628], [3.872, 10.216, 13.099], [6.965, 6.523, 6.879], [10.07, 9.066, 10.56], [4.873, 5.177, 9.474], [1.099, 6.188, 9.577], [5.476, 10.496, 8.479], [7.99, 6.808, 9.257], [4.266, 1.364, 6.517], [8.49, 2.088, 6.886], [3.159, 6.142, 5.861], [2.283, 10.496, 5.545], [6.711, 10.44, 9.505], [1.761, 5.896, 12.16], [0.513, 1.79, 9.811], [5.326, 6.733, 9.54], [9.384, 10.019, 6.506], [2.674, 8.983, 6.059], [4.204, 9.258, 6.636], [2.622, 1.268, 6.529], [8.585, 3.684, 6.542], [8.774, 4.814, 7.723], [2.877, 6.382, 7.448], [2.001, 1.112, 9.645], [6.706, 0.15, 6.31], [2.934, 7.616, 5.177], [1.292, 8.655, 6.891], [0.751, 8.16, 11.15], [8.154, 0.487, 7.037], [1.854, 2.555, 5.951], [8.83, 8.388, 11.342], [3.273, 4.863, 9.416], [1.154, 0.589, 16.934], [5.444, 4.394, 10.733], [9.471, 7.399, 7.109], [2.761, 2.312, 12.116], [7.084, 4.106, 5.952], [6.849, 6.931, 11.648], [7.406, 1.772, 11.949], [3.178, 1.159, 13.157], [6.62, 8.955, 10.054], [10.009, 3.853, 5.696], [5.543, 4.683, 8.099], [2.69, 9.087, 12.813], [7.594, 8.263, 13.824], [8.127, 7.462, 12.522], [11.135, 3.924, 19.271], [3.062, 9.164, 11.172], [2.164, 1.002, 8.089], [6.699, 7.359, 10.114], [2.068, 5.464, 8.512], [8.973, 2.378, 11.585], [3.016, 2.004, 10.531], [3.678, 3.567, 12.487], [8.352, 6.4, 7.741], [6.032, 5.204, 6.625], [10.206, 9.215, 8.882], [10.382, 3.608, 23.326], [2.876, 10.469, 22.707], [10.954, 2.002, 21.395], [5.45, 5.258, 13.353], [3.42, 5.112, 16.03], [3.283, 7.086, 19.086], [4.318, 8.869, 23.156], [11.027, 6.888, 19.353], [8.412, 7.147, 22.494], [6.874, 9.997, 14.452], [10.96, 8.953, 24.971], [6.884, 3.994, 21.926], [2.906, 1.874, 24.632], [4.087, 1.833, 22.969], [7.042, 10.532, 18.056], [6.021, 5.975, 22.018], [7.008, 3.374, 17.932], [5.136, 3.651, 23.122], [9.693, 1.69, 23.122], [1.608, 0.354, 21.044], [1.127, 8.904, 20.807], [7.817, 5.025, 23.867], [6.922, 10.742, 22.044], [6.148, 4.088, 19.948], [10.773, 7.303, 23.085], [8.219, 8.016, 24.897], [6.944, 6.889, 23.946], [7.22, 3.595, 16.049], [10.887, 10.444, 22.831], [2.511, 3.825, 22.833], [2.987, 8.921, 24.786], [5.553, 1.684, 21.25], [7.547, 10.599, 16.066], [1.633, 7.195, 24.546], [2.73, 7.084, 22.847], [3.366, 10.578, 19.55], [7.107, 7.761, 20.916], [3.38, 5.39, 21.095], [2.899, 5.3, 24.855], [4.377, 1.838, 19.63], [3.409, 3.587, 19.354], [8.609, 9.422, 18.329], [9.896, 8.641, 19.572], [2.967, 1.966, 21.236], [9.726, 5.512, 23.087], [11.237, 5.419, 21.417], [1.843, 3.705, 20.823], [3.953, 8.453, 21.246], [2.046, 7.099, 20.78], [4.03, 5.445, 23.147], [1.518, 3.657, 24.527], [10.16, 1.829, 14.902], [9.389, 8.812, 23.492], [10.902, 1.692, 24.814], [4.491, 8.797, 19.253], [8.686, 4.704, 21.335], [7.856, 2.19, 22.264], [8.386, 10.606, 23.49], [4.64, 5.444, 19.518], [10.923, 5.483, 24.867], [8.116, 1.779, 18.365], [6.403, 8.66, 22.709], [11.085, 0.453, 19.098], [8.678, 9.351, 21.226], [4.948, 7.036, 24.207], [5.314, 10.793, 23.394], [5.614, 1.755, 18.116], [5.798, 7.117, 19.516], [9.728, 5.334, 19.712], [8.579, 7.085, 19.763], [5.18, 6.51, 15.906], [1.694, 10.542, 24.42], [11.404, 10.356, 17.926], [4.538, 5.529, 16.466], [9.952, 6.917, 16.256], [8.648, 4.548, 18.231], [6.307, 9.719, 20.182], [5.12, 4.974, 17.53], [11.323, 9.088, 17.921], [10.239, 2.486, 17.708], [7.382, 5.696, 15.262], [10.192, 0.664, 14.8], [7.619, 0.681, 13.072], [5.414, 9.41, 17.632], [1.518, 7.639, 15.489], [0.49, 7.315, 15.922], [4.889, 9.906, 14.25], [10.264, 4.64, 12.194], [10.183, 10.024, 14.594], [4.446, 9.986, 11.531], [8.936, 6.211, 13.083], [3.538, 6.55, 14.062]]}, "run_times": ["melt and quench of 2 cells with the learned potential PET-MAD, 64 runs (164 atoms): 3,120 to 6,365 s each on 4 vCPUs (AMD EPYC, Intel Xeon).", "r²SCAN relaxation, 126 runs (164 atoms): 110 to 1,113 s each on 16 vCPUs (AMD EPYC, Intel Xeon).", "HSE06 single point, 4 runs (164 atoms): 417 to 576 s each on 16 vCPUs (AMD EPYC)."]}